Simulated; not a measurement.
{"formula": "Sr3In4Ge4", "space_group": "Immm", "property": "relaxed structure and formation energy", "method": {"name": "r²SCAN", "program": "dft", "known_error": "On alloys and other crystals with few anions or none in our tests, it missed measured formation enthalpies by 0.05 eV per atom and volumes by 1.5% on average. Its competing phases and elements may have used any of our builds. Put on one zero, their energies agreed within 0.13 meV per atom in nine of ten, but about one magnetic run in fifty ended in another state."}, "notes": ["A learned potential took the relaxation's first steps, and DFT finished it. No distortion of lower symmetry was looked for, except any that an order of spins or orbitals brings, so the crystal may be unstable against one.", "The hull is built from a list of measured and predicted phases of these elements, in the same method. Most of those were relaxed by a learned potential and then loosely by DFT, which in a few left the potential's cell as it was.", "The states at the Fermi level are averaged over about 0.1 eV.", "A label such as Sr1 counts that element's sites, in the structure's order.", "The formation energy is relative to fcc Sr (ferromagnetic in r²SCAN, unlike the real metal; the moments lower that metal by about 8 meV per Sr atom), tetragonal In and diamond Ge.", "Our list of phases has no other structure of this formula, so none was compared."], "caution": "Some of these results are doubtful; see the notes after them.", "structure": {"cell": {"a": 4.913, "b": 7.814, "c": 15.393}, "sites": [["Sr", "2a", 0, 0, 0], ["Sr", "4j", 0.5, 0, 0.38], ["In", "8l", 0, 0.2989, 0.3281], ["Ge", "4h", 0, 0.1715, 0.5], ["Ge", "4i", 0, 0, 0.2146]], "relaxed_in": "r²SCAN", "before_relaxation": {"source": "a calculated one from the Alexandria database", "space_group": "Immm", "cell": {"a": 4.787, "b": 8.098, "c": 15.653}, "sites": [["Sr", "2a", 0, 0, 0], ["Sr", "4j", 0.5, 0, 0.3799], ["In", "8l", 0, 0.2984, 0.3293], ["Ge", "4h", 0, 0.1695, 0.5], ["Ge", "4i", 0, 0, 0.2174]]}}, "values": {"formation_energy_eV_per_atom": -0.412, "energy_above_hull_meV_per_atom": 101, "cohesive_energy_eV_per_atom": 3.18, "band_gap_eV": 0.0, "states_at_fermi_level_per_eV_per_atom": 0.3, "unenhanced_sommerfeld_coefficient_mJ_per_K2_per_mol_of_atoms": 0.7, "density_g_per_cm3": 5.69, "volume_Å3_per_atom": 26.86, "magnetic_order": "none", "dimensions_of_bonding": 3, "is_polar": false, "nearest_neighbours_Å": {"Ge–Ge": 2.68, "In–Ge": 2.83, "Sr–Ge": 3.3}, "neighbours": {"Sr1": "6 Ge (2 at 3.30 and 4 at 3.55 Å) and 8 In at 3.94 Å", "Sr2": "6 Ge (4 at 3.35 and 2 at 3.54 Å), 6 In (4 at 3.48 and 2 at 3.57 Å) and 1 Sr at 3.69 Å [2 more Ge at 4.17 Å]", "In": "4 Ge (1 at 2.83, 1 at 2.92 and 2 at 2.99 Å), 1 In at 3.14 Å and 5 Sr (2 at 3.48, 1 at 3.57 and 2 at 3.94 Å) [2 more In at 3.52 Å]", "Ge1": "1 Ge at 2.68 Å, 2 In at 2.83 Å and 6 Sr (4 at 3.35 and 2 at 3.55 Å)", "Ge2": "6 In (2 at 2.92 and 4 at 2.99 Å) and 3 Sr (1 at 3.30 and 2 at 3.54 Å) [2 more Sr at 4.17 Å]"}, "lowest_mixture_of_other_formulas": [{"formula": "SrIn2Ge2", "space_group": "P-3m1", "share_of_atoms": 0.455, "formation_energy_eV_per_atom": -0.412, "structure_is_by_analogy": true}, {"formula": "SrGe2", "space_group": "P-3m1", "share_of_atoms": 0.273, "formation_energy_eV_per_atom": -0.572, "structure_is_from": "the Materials Project"}, {"formula": "SrIn2", "space_group": "P6_3/mmc", "share_of_atoms": 0.273, "formation_energy_eV_per_atom": -0.621, "structure_is_from": "the Materials Project"}], "energy_above_that_mixture_meV_per_atom": 101}, "notes_on_the_results": {"notes": ["In a separate calculation of its elastic constants at 0 K, a strain lowered the structure's energy, so it came out mechanically unstable. These values are for it undistorted.", "No moments survive from a start with parallel spins.", "Its electrons could fill whole bands, but these overlap the next by at least 1.63 eV."]}, "run_times": {"relaxation_and_ground_state": ["The learned potential PET-MAD, first guess at the structure, which DFT may not use (11 atoms): 12 s on 4 vCPUs (AMD EPYC).", "r²SCAN single point, 4 runs (11 atoms): from 7 s (135 k-points, light settings) to 17 s (320 k-points) on 4 vCPUs (AMD EPYC), summing to 47 s.", "r²SCAN relaxation, 2 runs (11 atoms): 14 s (320 k-points, 5 steps) and 15 s (135 k-points, 6 steps) on 16 vCPUs (AMD EPYC).", "r²SCAN single point with band energies (11 atoms, 160 k-points, bands at 153 k-points): 14 s on 16 vCPUs (AMD EPYC).", "Together these used 15 vCPU-minutes."]}}